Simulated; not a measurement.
{"formula": "C10H14Cu2I2N4Se2", "space_group": "P2_1/c", "property": "band gap", "method": {"name": "HSE06, without phonons or spin–orbit coupling, but for the values that name the coupling", "program": "dft", "known_error": "In our tests on 80 compounds of Cu or Ag, HSE06 missed the measured gap by 0.35 eV on average, and was usually too narrow."}, "notes": ["HSE06's band edges were sought on its k-mesh, at points where the ground state's bands lie at or near their edges, and where its own levels pointed to a narrower gap. So a place that symmetry doesn't fix is usually taken from those bands, and is only rough.", "The change that spin–orbit coupling makes to the gap is from HSE06 made self-consistent with it.", "Coordinates of k are in the reciprocal axes of the conventional cell.", "The remaining notes are on the crystal's structure and ground state.", "r²SCAN binds monovalent Cu in halides too weakly against divalent Cu and the metal, by 0.3 to 0.5 eV for each Cu atom in our tests against measurement. So it makes the real CuCl, CuBr and CuI unstable, and halides with less Cu too stable."], "structure": {"cell": {"a": 9.788, "b": 10.547, "c": 7.909, "beta": 102.94}, "sites": [["Cu", "4e", 0.0642, 0.1213, 0.0348], ["C", "4e", 0.0485, 0.5316, 0.9493], ["C", "4e", 0.2384, 0.1262, 0.4576], ["C", "4e", 0.295, 0.5443, 0.1259], ["C", "4e", 0.4098, 0.0313, 0.6495], ["C", "4e", 0.4634, 0.2432, 0.5334], ["N", "4e", 0.1905, 0.0152, 0.5072], ["N", "4e", 0.3733, 0.1358, 0.5443], ["H", "4e", 0.0135, 0.5117, 0.8108], ["H", "4e", 0.0518, 0.634, 0.9702], ["H", "4e", 0.2768, 0.634, 0.182], ["H", "4e", 0.4188, 0.171, 0.0765], ["H", "4e", 0.4331, 0.7234, 0.8864], ["H", "4e", 0.4719, 0.243, 0.8996], ["H", "4e", 0.5136, 0.0214, 0.7307], ["Se", "4e", 0.1381, 0.2454, 0.3057], ["I", "4e", 0.209, 0.591, 0.5619]], "relaxed_in": "r²SCAN+rVV10", "starting_structure": "a measured one from the Crystallography Open Database"}, "values": {"band_gap_eV": 3.55, "gap_type": "indirect, but nearly direct", "valence_top_at": "zone-boundary point k = (0.5, 0, 0)", "conduction_bottom_at": "near k = (0.23, 0, 0.06)", "least_direct_gap_eV": 3.56, "least_direct_gap_at": "near k = (0.23, 0, 0.06)", "band_gap_with_spin_orbit_eV": 3.46, "least_direct_gap_with_spin_orbit_eV": 3.48}, "ground_state": {"method": "r²SCAN+rVV10", "program": "dft", "energy_above_hull_meV_per_atom": 210, "band_gap_eV": 2.59, "band_gap_with_spin_orbit_eV": 2.51, "magnetic_order": "none"}, "notes_on_the_results": {"notes": ["At their nearest, the two edges' k-points lie 0.17 Å⁻¹ apart."]}, "run_times": {"this_property": ["HSE06 single point with band energies, 2 runs (68 atoms): 27 s (6 k-points, bands at 2 k-points) and 49 s (12 k-points, bands at 7 k-points) on 32 vCPUs (AMD EPYC).", "HSE06+SOC single point with band energies (68 atoms, 6 k-points, bands at 2 k-points): 3.0 min on 32 vCPUs (AMD EPYC).", "Together these used 2.3 vCPU-hours."]}}